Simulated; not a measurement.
{"formula": "Zr4IrGa", "space_group": "P4/mcc", "property": "Mössbauer parameters", "of": {"nucleus": "193Ir"}, "method": {"name": "r²SCAN", "program": "dft", "known_error": "These runs use the DFT code's usual PAW data, as the ground state did."}, "notes": ["The hyperfine field rests on the calculated magnetic order, leaves out its orbital and dipolar parts, which can be as large, and isn't given as a value. It has hardly been tested at this nucleus, and may be several times off.", "Spin–orbit coupling is left out, which can move the gradients at and beside Ir. In our tests it moved some heavy elements' by next to nothing, and Bi's in Bi₂Se₃ by over half.", "The gradients are those of the magnetic state, whose order, uneven filling of the orbitals or slight distortion can give a site a gradient or an asymmetry that the structure's symmetry forbids."], "caution": "The crystal's structure or ground state is in some doubt; see the notes after the results.", "values": {"sites": {"Ir": {"isomer_shift_mm_per_s": 2.38, "quadrupole_splitting_mm_per_s": -4.11, "Vzz_1e21_V_per_m2": -26.6, "asymmetry": 0, "Vzz_axis": "along c (towards a neighbouring Ir)", "contact_hyperfine_field_T": null}}}, "structure": {"cell": {"a": 6.621, "c": 5.612}, "sites": [["Zr", "8m", 0.1573, 0.3306, 0], ["Ir", "2a", 0, 0, 0.25], ["Ga", "2c", 0.5, 0.5, 0.25]], "relaxed_in": "r²SCAN", "starting_structure": "a calculated one from the Alexandria database"}, "ground_state": {"method": "r²SCAN", "program": "dft", "energy_above_hull_meV_per_atom": 42, "magnetic_order": "antiferromagnetic", "kind_of_order_is_decided_in_this_method": false}, "notes_on_the_results": {"notes": ["The parameters are for atoms at rest. Velocities are for the γ ray of 73 keV. The splitting has the sign of eQVzz, for the ground level's tabulated quadrupole moment Q of +751 mb (Stone, IAEA, INDC(NDS)-0833, 2021).", "At Ir the calculation gives a contact hyperfine field of zero.", "By Löwdin's projections in the DFT code, Ir's d orbitals hold 7.97 electrons, and dxy + dx²−y² − (dxz + dyz)/2 − dz² is +0.04, with z along the axis of Vzz. These counts move charge from anions to cations, so they compare only between sites with like neighbours, and to about 0.03 electron. A positive imbalance makes Vzz more positive, but uneven p orbitals, which aren't counted, often outweigh it.", "The isomer shift is against Ir metal, from the density at the nucleus by a straight line that is fitted to the measured shifts of 7 sites. So few sites make the known error itself unsure, and five of them are complex ions, which we calculated in salts of our own choice.", "The remaining notes are on the crystal's structure and ground state.", "The magnetic order is undecided, since the lowest states are too close to rank with confidence. DFT often gives a metal weak moments that the real one lacks, so this one's may not be real."]}, "run_times": {"this_property": ["r²SCAN single point with electric field gradients (12 atoms, 768 k-points, spin-polarised): 6.2 min on 4 vCPUs (Intel Xeon).", "r²SCAN single point with electric field gradients on a coarser k-mesh as a check (12 atoms, 360 k-points, spin-polarised): 2.6 min on 4 vCPUs (Intel Xeon).", "r²SCAN single point (12 atoms, 360 k-points, spin-polarised): 59 s on 16 vCPUs (AMD EPYC).", "Together these used 51 vCPU-minutes."]}}